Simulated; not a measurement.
{"formula": "NaAg2PSe4", "space_group": "I-42m", "property": "Bader charges", "method": {"name": "r²SCAN+rVV10, with Bader's analysis of the density", "program": "our DFT code", "known_error": "In our tests on over 100 crystals, our DFT code's and VASP's mean charges of an element differed by 0.01 e in the median, and by about 0.3 e at most, in perchlorates, where our DFT code's match a calculation with all the electrons."}, "notes": ["A Bader charge is not an oxidation state: in a salt it's usually smaller, and in an alloy it also counts how the atoms share the space.", "Our own script averages the atoms' charges, and gives any maximum of the density on a bond between two like atoms of a non-metal or metalloid to those atoms.", "The remaining notes are on the crystal's structure and ground state.", "r²SCAN+rVV10 puts Cu's and Ag's filled d levels too high, so such a compound's gap is typically 0.6 to 1.1 eV too narrow, and can close."], "values": {"mean_charges_e": {"Na": 0.89, "Ag": 0.33, "P": 0.54, "Se": -0.52}, "mean_basin_volumes_Å3": {"Na": 11.3, "Ag": 22.9, "P": 14.9, "Se": 31.7}}, "structure": {"cell": {"a": 6.784, "c": 8.635}, "sites": [["Na", "2a", 0, 0, 0], ["Ag", "4d", 0, 0.5, 0.25], ["P", "2b", 0, 0, 0.5], ["Se", "8i", 0.1939, 0.1939, 0.3598]], "relaxed_in": "r²SCAN+rVV10", "starting_structure": "a calculated one from the Open Quantum Materials Database"}, "ground_state": {"method": "r²SCAN+rVV10", "program": "our DFT code", "energy_above_hull_meV_per_atom": 32, "magnetic_order": "none"}, "run_times": {"this_property": ["Our DFT code, r²SCAN+rVV10 single point with Bader charges (8 atoms, 192 k-points): 36 s on 4 vCPUs (Intel Xeon)."]}}